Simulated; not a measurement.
{"formula": "Hf5FeSb2", "space_group": "I4/mcm", "property": "relaxed structure and formation energy", "method": {"name": "r²SCAN", "program": "dft", "known_error": "On magnetic metals in our tests, it missed measured formation enthalpies by 0.08 eV per atom and volumes by 2% on average. Its competing phases and elements may have used any of our builds. Put on one zero, their energies agreed within 0.13 meV per atom in nine of ten, but about one magnetic run in fifty ended in another state."}, "notes": ["A learned potential took the relaxation's first steps, and DFT finished it. No distortion of lower symmetry was looked for, except any that an order of spins or orbitals brings, so the crystal may be unstable against one.", "The values with spin–orbit coupling rest on a further run, with no atom moved and the spins started along c. All the others leave it out.", "The hull is built from a list of measured and predicted phases of these elements, in the same method. Most of those were relaxed by a learned potential and then loosely by DFT, which in a few left the potential's cell as it was.", "In our tests the cohesive energies of 22 transition metals missed by 0.4 eV per atom on average, and a compound carries its elements' errors in proportion.", "The states at the Fermi level are averaged over about 0.1 eV.", "A label such as Hf1 counts that element's sites, in the structure's order.", "Our list of phases has no other structure of this formula, so none was compared.", "The relaxed crystal is itself among the listed phases, one from the Materials Project.", "r²SCAN puts the magnetic metals Cr, Fe and Co too low in energy beside many of their compounds, so one that has been made can seem unstable, most of all where that element is among its competing phases. In our tests, the formation energies of CoSb, Co₂P, Zr₂Co, HfCo₂, FeGe, FeSi and Cr₃Si lay about 0.1 to 0.2 eV per atom above measured ones, but those of Pt's alloys with Cr or Fe (CrPt₃, FePt, FePt₃ and Fe₃Pt) lay about as far below.", "r²SCAN can give a metal moments that are too large, or that the real one lacks, and can choose the wrong order."], "values": {"formation_energy_eV_per_atom": -0.442, "energy_above_hull_meV_per_atom": 18, "cohesive_energy_eV_per_atom": 5.64, "band_gap_eV": 0.0, "states_at_fermi_level_per_eV_per_atom": 0.74, "unenhanced_sommerfeld_coefficient_mJ_per_K2_per_mol_of_atoms": 1.76, "density_g_per_cm3": 12.07, "volume_Å3_per_atom": 20.5, "magnetic_order": "ferromagnetic", "kind_of_order_is_decided_in_this_method": true, "net_moment_μB_per_formula_unit": 2.57, "formation_energy_with_spin_orbit_eV_per_atom": -0.445, "band_gap_with_spin_orbit_eV": 0.0, "states_at_fermi_level_with_spin_orbit_per_eV_per_atom": 0.74, "dimensions_of_bonding": 3, "is_polar": false, "nearest_neighbours_Å": {"Fe–Fe": 2.75, "Hf–Hf": 2.75, "Hf–Fe": 2.76, "Hf–Sb": 2.88}, "neighbours": {"Hf1": "10 Hf (2 at 2.75 and 8 at 3.58 Å) and 4 Sb at 2.88 Å", "Hf2": "2 Fe at 2.76 Å, 4 Sb (1 at 2.91, 1 at 2.95 and 2 at 3.25 Å) and 9 Hf at 3.18 to 3.58 Å", "Fe": "2 Fe at 2.75 Å and 8 Hf at 2.76 Å", "Sb": "10 Hf at 2.88 to 3.25 Å"}, "shortest_distances_of_other_pairs_Å": {"Sb–Sb": 3.82}, "lowest_mixture_of_other_formulas": [{"formula": "Hf6FeSb2", "space_group": "P-62m", "share_of_atoms": 0.606, "formation_energy_eV_per_atom": -0.441, "structure_is_from": "the Materials Project"}, {"formula": "Hf5Sb3", "space_group": "I4/mcm", "share_of_atoms": 0.308, "formation_energy_eV_per_atom": -0.557, "structure_is_by_analogy": true}, {"formula": "HfFe2", "space_group": "Fd-3m", "share_of_atoms": 0.086, "formation_energy_eV_per_atom": -0.256, "structure_is_from": "the Materials Project"}], "energy_above_that_mixture_meV_per_atom": 18}, "structure": {"cell": {"a": 10.916, "c": 5.505}, "sites": [["Hf", "4b", 0, 0.5, 0.25], ["Hf", "16k", 0.073, 0.2063, 0], ["Fe", "4a", 0, 0, 0.25], ["Sb", "8h", 0.164, 0.664, 0]], "relaxed_in": "r²SCAN", "before_relaxation": {"source": "a calculated one from the Materials Project", "space_group": "I4/mcm", "cell": {"a": 10.898, "c": 5.586}, "sites": [["Hf", "4b", 0, 0.5, 0.25], ["Hf", "16k", 0.0703, 0.1997, 0], ["Fe", "4a", 0, 0, 0.25], ["Sb", "8h", 0.164, 0.664, 0]]}}, "notes_on_the_results": {"notes": ["The formation energy is relative to hcp Hf, ferromagnetic bcc Fe and rhombohedral Sb."]}, "run_times": {"relaxation_and_ground_state": ["The learned potential PET-OMat, first guess at the structure, which DFT may not use (16 atoms): 10 s on 4 vCPUs (Intel Xeon).", "r²SCAN single point, 13 runs: from 28 s (16 atoms, 32 k-points, spin-polarised) to 13 min (64 atoms, 40 k-points, spin-polarised, light settings) on 4 vCPUs, summing to 42 min.", "r²SCAN single point, 2 runs (spin-polarised): 71 s (32 atoms, 96 k-points, light settings) and 4.6 min (64 atoms, 80 k-points) on 16 vCPUs (AMD EPYC).", "r²SCAN relaxation, 2 runs (16 atoms, 160 k-points, 6 steps): 53 s and 2.0 min (spin-polarised) on 4 vCPUs.", "r²SCAN relaxation, 3 runs (spin-polarised): from 71 s (32 atoms, 80 k-points, 4 steps) to 3.1 min (64 atoms, 40 k-points, 4 steps) on 16 vCPUs (AMD EPYC), summing to 5.5 min.", "r²SCAN single point with band energies (16 atoms, 320 k-points, bands at 82 k-points, spin-polarised): 45 s on 16 vCPUs (AMD EPYC).", "r²SCAN single point with density of states (16 atoms, 81 k-points, 648-point k-mesh for the density of states, spin-polarised): 2.0 min on 4 vCPUs (Intel Xeon 6975P-C).", "r²SCAN+SOC single point with density of states (16 atoms, 81 k-points, 648-point k-mesh for the density of states): 7 s on one H100 GPU.", "Together these used 6.3 vCPU-hours and 7 s of an H100."]}}